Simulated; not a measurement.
{"formula": "NaSbS2", "space_group": "C2/c", "property": "point defect", "of": {"defect": "Yb on Na's site"}, "method": {"name": "r²SCAN supercell at one k-point, searched from several starting structures in PBEsol, corrected for its size, and set against HSE06's band edges", "program": "VASP 6.6.1, with our DFT code for the band edges and the permittivity, our DFT code for the search for higher spins, and pydefect 0.10.1 for the correction", "known_error": "Levels of a 4f shell weren't checked against measurement, but in r²SCAN Eu's lay 1.1 and 2.9 eV nearer the valence band, in two crystals, than an empirical model of spectra puts them; formation energies were 0.5 eV off for Schottky and Frenkel pairs, nearly all in halides, and a like calculation of neutral oxygen vacancies was 0.8 eV off."}, "notes": ["Charges from +2 to −1 were calculated, in a supercell of 48 atoms whose images lie 10.8 Å apart. There, at one mean-value k-point, away from Γ, VASP relaxed 14 defect structures with PBEsol, and then, with r²SCAN, the best at each charge that the defect held. A relaxation stops, often at its first step in the second functional, once it is predicted to gain under 4 meV more in the first or 8 meV in the second, and that gain is counted. One that runs out of steps may have up to 50 meV left. The size correction (after Kumagai and Oba) uses a static permittivity of 9 to 54 by axis.", "Only the nearest neighbours are listed, so longer bonds may be left out.", "The remaining notes are on the crystal's structure and ground state.", "The gap in r²SCAN is typically 20 to 30% too narrow, by our tests."], "caution": "Some of these results are doubtful; see the notes after them.", "structure": {"cell": {"a": 8.285, "b": 8.328, "c": 6.863, "beta": 124.58}, "sites": [["Na", "4e", 0, 0.1343, 0.25], ["Sb", "4e", 0, 0.6015, 0.25], ["S", "8f", 0.2213, 0.4114, 0.2407]], "relaxed_in": "r²SCAN", "starting_structure": "a measured one from the Crystallography Open Database"}, "values": {"host_band_gap_eV": 1.57, "stable_charges": [2, 1, -1], "further_charges_may_be_stable": true, "transition_levels": [{"charges": "+2/+1", "above_valence_band_eV": 0.41, "below_conduction_band_eV": 1.17}, {"charges": "+1/-1", "above_valence_band_eV": 1.21, "below_conduction_band_eV": 0.37}], "formation_energy_with_fermi_level_at_valence_band_top_eV": {"+2": -0.61, "+1": -0.2, "-1": 2.21}, "formation_energy_with_fermi_level_in_mid_gap_eV": 0.59, "growth_for_these_energies": {"favours_the_defect": "most", "chemical_potentials_from_elements_at_0_K_eV": {"Yb": -4.72, "Na": -2.22}, "in_equilibrium_with": ["elemental Sb", "solid Sb₂S₃ from the Materials Project", "solid NaYb₂S₃ (structure by analogy)"]}, "unpaired_electrons": {"+2": 1, "+1": 0, "-1": null}, "capture_of_a_carrier": {"charge_before": 2, "captures": "electron", "zero_phonon_line_eV": 1.16, "relaxation_energy_eV": 0.16, "mean_phonon_energy_meV": null, "huang_rhys_factor": null, "classical_barrier_to_nonradiative_capture_eV": null, "emission_peak_if_radiative_eV": 1.01, "emission_width_at_300_K_eV": 0.21}}, "ground_state": {"method": "r²SCAN", "program": "our DFT code", "energy_above_hull_meV_per_atom": 0, "magnetic_order": "none"}, "notes_on_the_results": {"notes": ["Aligned by the mean electrostatic potential, HSE06's valence-band top lies 0.24 eV below r²SCAN's, and its conduction-band bottom 0.16 eV above r²SCAN's, whose gap is 1.18 eV with the supercell's settings. These values leave out spin–orbit coupling, which narrows the ground state's gap by 0.05 eV. Unless it is said below, a deep level stays put while those edges move, so its depth changes by that edge's shift.", "The level (+1/−1) is where those two charges cross, but the charge 0 may be stable between them, since not every starting structure settled in the search for a distortion that traps its electron. The charge of −1 may not be stable at all, since the state at a charge of 0 may lie lower.", "At a charge of +1, it has 6 S at 2.80 to 2.86 Å, where Na had 6 S at 2.92 to 2.97 Å. At a charge of +2, with one unpaired electron and 66% of the atoms' spin on one Yb, it has 6 S at 2.77 to 2.82 Å, where Na had 6 S at 2.92 to 2.97 Å. At a charge of −1, it has 6 S at 2.79 to 2.87 Å, where Na had 6 S at 2.92 to 2.97 Å.", "Where a closed shell's last filled and first empty orbitals lay close in energy and were at least partly localised, our DFT code relaxed it in r²SCAN both without spin and as a triplet. For the charge of +1, where they lay 0.17 eV apart, the triplet puts an electron into the conduction band, and so isn't counted as a state of the defect; its total energy is 0.70 eV higher than the closed shell's. For the charge of −1, where they lay 0.20 eV apart, the triplet puts an electron into the conduction band, and so isn't counted as a state of the defect; its total energy is 0.14 eV higher than the closed shell's. With the true, wider gap the defect might hold such a triplet, so the spin at −1 is unsure in r²SCAN. No state with opposed spins and no net moment was sought.", "At a charge of +2 the defect can capture an electron from the conduction-band bottom, which frees 1.16 eV. The atoms then move, by 1.1 amu^½ Å in mass-weighted distance, and give 0.16 eV to phonons, so the emission peaks at 1.01 eV. Of that relaxation, 0.10 eV is the correction for the cell's size, mostly for the ions' polarisation beyond it. The motion and its forces are only those within the cell. They relax too little within the cell for the phonons' energy to be told from noise, but by a classical estimate the band is 0.21 eV wide at half its height at 300 K. As it came, that energy is 27 meV, for a Huang–Rhys factor of 5.7, which is only for information. The two states' parabolas cross 1.6 eV up, which is the classical barrier to capture without light. Any error in HSE06's gap passes into these energies. This isn't the light of a transition within Yb's own d or f shells, which wasn't calculated. With so little relaxation the barrier can't be told from noise either. In our tests in GaN, this method's emission peaks were 0.15 to 0.9 eV too low.", "Where Yb has a partly filled d or f shell, its levels are less sure, since r²SCAN misplaces such a shell. Spin–orbit coupling is left out, though it is strong in the f shell of Yb. Not every starting structure settled in the search for a distortion that traps an electron at a charge of +1, so a lower state at a charge of 0 may have been missed.", "These further numbers aren't settled. With a calculated band mass of 0.49 free-electron masses, a hydrogen-like model would bind the electron at a charge of 0 by roughly 0.024 eV.", "With the Fermi level less than 0.31 eV above the valence-band top its energy is below zero, so it would form until it had pushed the Fermi level back.", "The remaining notes are on the crystal's structure and ground state.", "The crystal's relaxation began in space group P-1 with 8 atoms in the primitive cell, and ended within 0.03 Å of the higher symmetry of space group C2/c."]}, "run_times": {"this_property": ["Our DFT code, r²SCAN single point, 2 runs (8 atoms): 5 s (4×4×4 k-mesh) and 21 s (240 k-points) on 4 vCPUs (Intel Xeon 6975P-C).", "Our DFT code, r²SCAN single point with band energies, 2 runs (8 atoms): 7 s (100 k-points, bands at 4 k-points) and 15 s (4×4×4 k-mesh, bands at 198 k-points) on 4 vCPUs (Intel Xeon 6975P-C).", "Our DFT code, HSE06 single point with band energies (8 atoms, 100 k-points, bands at 2 k-points): 1.7 min on 16 vCPUs (AMD EPYC).", "Our DFT code, r²SCAN DFPT Γ-point phonons, permittivity and Born charges with their ground state (8 atoms, 150 k-points, 448-point k-mesh for the density and further k-points of its own for the field's response): 2.0 min on 16 vCPUs (AMD EPYC).", "pydefect, finite-size charge corrections, 19 runs: 2 to 5 s each on 4 vCPUs, summing to 50 s.", "Our DFT code, r²SCAN relaxation of a supercell's atoms, to compare its spins, 4 runs (48 atoms, 1 k-point): from 33 s (3 steps) to 9.1 min (spin-polarised, 9 steps) on 4 vCPUs (Intel Xeon), summing to 13 min.", "Its runs, timed or not, include those on the perfect crystal, and any on an element, but not those behind its hull of competing phases."]}}